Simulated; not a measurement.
{"formula": "Tl2HgSiTe4", "space_group": "I-42m", "property": "band gap", "method": {"name": "HSE06, without phonons or spin–orbit coupling, but for the values that name the coupling", "program": "dft", "known_error": "In our tests on 27 semiconductors to which it gave under 1 eV, HSE06 missed the measured gap by 0.2 eV on average."}, "notes": ["HSE06's band edges were sought on its k-mesh, at points where the ground state's bands lie at or near their edges, and where its own levels pointed to a narrower gap. So a place that symmetry doesn't fix is usually taken from those bands, and is only rough.", "The change that spin–orbit coupling makes to the gap is from HSE06 made self-consistent with it.", "In our tests on 16 gaps under 4 eV, HSE06 with the coupling was 0.2 eV narrower than measured on average, and it can be 1 eV narrower in an ionic crystal.", "Coordinates of k are in the reciprocal axes of the conventional cell."], "values": {"band_gap_eV": 0.88, "gap_type": "indirect", "valence_top_at": "zone-boundary point k = (1, 0, 0)", "conduction_bottom_at": "near k = (0.5, 0.5, 0.26)", "least_direct_gap_eV": 1.04, "least_direct_gap_at": "near k = (1, 0, 0.13)", "band_gap_with_spin_orbit_eV": 0.77, "least_direct_gap_with_spin_orbit_eV": 0.82}, "structure": {"cell": {"a": 8.42, "c": 7.092}, "sites": [["Tl", "4c", 0, 0.5, 0], ["Hg", "2a", 0, 0, 0], ["Si", "2b", 0, 0, 0.5], ["Te", "8i", 0.1708, 0.1708, 0.2839]], "relaxed_in": "r²SCAN+rVV10", "starting_structure": "a calculated one, made by putting other elements into a structure from the Materials Project or the Crystallography Open Database and relaxing it with the learned potential PET-OMat"}, "ground_state": {"method": "r²SCAN+rVV10", "program": "dft", "energy_above_hull_meV_per_atom": 0, "band_gap_eV": 0.62, "band_gap_with_spin_orbit_eV": 0.53, "magnetic_order": "none"}, "run_times": {"this_property": ["HSE06 single point with band energies, 2 runs (8 atoms): 22 s (4×4×4 k-mesh, bands at 6 k-points) and 42 s (3×3×3 k-mesh, bands at 3 k-points) on 16 vCPUs.", "HSE06+SOC single point with band energies (8 atoms, 3×3×3 k-mesh, bands at 3 k-points): 92 s on 16 vCPUs (AMD EPYC).", "Together these used 42 vCPU-minutes."]}}